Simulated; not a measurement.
{"subject": "A step of wet etching: the Si–N bond of SiF₃–NHSiH₃, attacked in water by F⁻, with 6 further water molecules", "context": "The cluster is a free molecule that stands for one site of silicon nitride, with no lattice to hold it. The etchant is met in ammonium fluoride and buffered HF. Clusters and etchants are crossed systematically, so this needn't be a workable etch, and one step's rate isn't a film's etch rate.", "cluster_smiles": "F[Si:1](F)(F)[NH:2][SiH3]", "etchant_smiles": "[F-:3]", "numbered_atoms": "1 is the centre, 2 leaves it, and 3 or an atom like it attacks. Protons on N, O, S and halogens are free to move, so the names are of the starting forms.", "total_charge": -1, "method": {"search": "A learned potential (OrbMol-v2), with a correction for the solvent that we fitted to DFT, searched at random for the complexes, intermediates and saddles, with protons passing directly or by way of the other molecules. It kept only paths on which the named etchant breaks the named bond, though a water may bind the centre too, and which leave the cluster's other bonds whole. So an attack by another of the molecules, on another bond or on a capping group may be faster. Most of that search ran on a quicker network that we taught to copy the potential, which then refined the lowest. All structures are closed shells, so no path by way of radicals, or of the solid's own electrons and holes, was searched.", "structures_and_vibrations": "B3LYP-D4 in PySCF, in a C-PCM continuum of water with SMD's radii (but at least 2 Å for metals), then converged the lowest candidates, followed each saddle downhill to both its ends by relaxations in short steps, and gave the vibrations, by differences of its forces. Its basis is def2-SVP on H to F, and def2-TZVP on heavier atoms without the main groups' f functions, with diffuse functions on N, chalcogens and halogens. Every structure, vibration and energy here is from DFT or beyond. ", "energies": "Final energies are single points by PySCF, in the def2-TZVPD basis with density fitting, in SMD's continuum of water at 25 °C, with SMD18's radii for Br and I and at least 2 Å for each metal. Elements past Kr have def2's scalar-relativistic core potentials, and there is no other relativity, no spin–orbit coupling and no counterpoise correction. The second continuum is C-PCM, with 1.2 times the van der Waals radii (1.32 Å for H, and at least 2.4 Å for metals) and no surface tensions. The values in a vacuum are on the same structures. There most ions with two or more negative charges don't bind their last electrons, which only the basis holds in. CCSD(T) is a composite estimate of its basis limit in a vacuum, with ωB97M-V's solvation energy added: Hartree–Fock in quadruple zeta, MP2's correlation extrapolated from triple and quadruple zeta (both by PySCF), and Psi4's DLPNO-CCSD(T) less its local MP2 in triple zeta, with its normal cut-offs, but for a tight one on pairs and looser ones on triples. The bases are jun-cc-pV(n+d)Z for H, B to F and Al to Cl, cc-pwCVnZ for the d block, and aug-cc-pwCVnZ less its highest diffuse shell for the heavier p block, with core potentials from Cu on. The d block's outer cores and the heavier p block's d shells are correlated, and other cores are frozen. On 14 small reactions of ours, the local approximation was 0.014 eV (0.6% of their mean size) from canonical CCSD(T) on average, and at most 0.04 eV (3%), and bound every complex a little too weakly.", "charges_and_bond_orders": "Charges, Wiberg's bond orders (both in intrinsic atomic orbitals) and frontier levels are ωB97M-V's in SMD. Atoms are numbered by their lines in that point's own structure, and angles are in degrees.", "free_energies": "A free energy adds to each method's energy the zero-point and thermal terms of a rigid rotor and harmonic oscillator, with Grimme's free-rotor entropy for soft modes, at 1 mol/L. Each state is the lowest arrangement that was found for it, with no symmetry number or entropy of conformers, so values are for one bond. Changes of conformer and of hydrogen bonds, the moves of protons away from an intermediate's centre or within the reactants' and products' complexes, and a metal's uptake of water are all taken to be fast.", "barriers_and_rates": "The barrier is the largest rise in free energy along the path, from the separate reactants, their complex, or any intermediate that is reached before that rise's top. B3LYP-D4, with estimated thermal terms, judges which minima off the path are so reached. But where such a minimum seemed deep enough to raise the barrier, and its way in lay within about 30 kJ/mol of that top, ωB97M-V at 25 °C settles it for all methods. Every method's barrier is along the path that is lowest by ωB97M-V, which needn't be its own lowest. Rates are Eyring's, with no tunnelling or recrossing. The continuum is that of pure water at 25 °C at every temperature, which is a rough stand-in for a hot or concentrated bath, and its own entropy is counted in the energy. Bringing molecules together costs a gas's entropy here, so a barrier from the separate reactants probably grows too fast with temperature, by roughly 15 kJ/mol in 100 K, and these rates give no reliable activation energy."}, "known_errors": "These calculations missed their check against measurements, in every method. On 31 measured rates of molecules in water, ωB97M-V's barriers are 13 kJ/mol (17%) off on average, which is over a hundredfold in rate. It orders 49 of 53 clearly different pairs of molecules' rates rightly, but its differences are about as far off as the measured ones are large. Against 19 etch rates of Si, Ge and their compounds, each taken as one site's barrier, it's 27 kJ/mol (30%) off, and orders only 16 of 21 clear pairs rightly, so it doesn't predict selectivities. Its 22 activation energies are 30 kJ/mol (51%) too low on average. No molecule tested an oxidation, fluoride's attack on Si, or any bond of Si or Ge but Si–O, and nothing tested HfO₂, ZrO₂, a low-k film or any III–V compound but AlN. For Si–N bonds, ωB97M-V's barriers are 38 kJ/mol (40%) too low on average against six etch rates of silicon nitride, and they wrongly make it faster than silica in dilute HF. In our own tests, three new searches in place of the one, with an earlier and less thorough way of following them up, moved 102 barriers by 4 kJ/mol (6%) on average, 13 of them by over 10, and by at most 26. Converging and vibrating the structures again in a triple-zeta basis on every atom moved 21 smaller cases' barriers by 1.2 kJ/mol (1.4%) on average, and by at most 4. The forces leave out the grid's response. Adding it, on a finer grid, moved 34 structures' free energies by 0.3 kJ/mol on average (0.4% of a typical barrier), and by at most 3.", "separate_reactants": {"about": "The zero of every level is the cluster alone at 1 mol/L, and the etchant together with its waters at 1 mol/L, each in the continuum. The etchant's waters are arranged as in a further search, for forms with fewer hydrogen bonds, whose softer vibrations lower the free energy. ", "cluster": {"centre": "Si2", "centre's_charge": 2.09, "centre's_neighbours": [{"atoms": "Si2–N5", "group": "NH(Si), which leaves", "length_ang": 1.665, "bond_order": 0.86, "charge": -1.22, "hydrogen_bonds_accepted": 0}, {"atoms": "Si2–F1", "group": "F", "length_ang": 1.595, "bond_order": 0.65, "charge": -0.57, "hydrogen_bonds_accepted": 0, "angle_from_the_leaving_atom": 115}, {"atoms": "Si2–F3", "group": "F", "length_ang": 1.59, "bond_order": 0.65, "charge": -0.57, "hydrogen_bonds_accepted": 0, "angle_from_the_leaving_atom": 111}, {"atoms": "Si2–F4", "group": "F", "length_ang": 1.592, "bond_order": 0.65, "charge": -0.57, "hydrogen_bonds_accepted": 0, "angle_from_the_leaving_atom": 113}], "highest_filled_eV": -10.574, "lowest_empty_eV": 0.729, "imaginary_modes_counted_as_real_per_cm": ["52i"]}, "etchant_with_its_waters": {"molecules": "F⁻ + 6 H₂O", "highest_filled_eV": -11.14, "imaginary_modes_counted_as_real_per_cm": ["4i"]}}, "mechanism": "associative: the centre takes a new group, and the bond breaks afterwards", "lowest_path_found": [{"point": "the reactants' complex", "molecules": "Si₂H₄NF₃ + F⁻ + 6 H₂O", "free_energy_at_25_C_kJ_per_mol": {"ωB97M-V": 28.5, "PBE0-D3(BJ)": 26.3, "r²SCAN-D4": 22.6, "LC-ωPBE-D3(BJ)": 31.1, "ωB97M-V in C-PCM": 30.3}, "energy_without_thermal_terms_by_ωB97M-V_kJ_per_mol": -45.7, "centre": "Si2", "centre's_charge": 2.06, "centre's_neighbours": [{"atoms": "Si2–N5", "group": "NH(Si), which leaves", "length_ang": 1.66, "bond_order": 0.88, "charge": -1.23, "hydrogen_bonds_accepted": 0}, {"atoms": "Si2–F1", "group": "F", "length_ang": 1.596, "bond_order": 0.65, "charge": -0.57, "hydrogen_bonds_accepted": 0, "angle_from_the_leaving_atom": 112}, {"atoms": "Si2–F3", "group": "F", "length_ang": 1.595, "bond_order": 0.65, "charge": -0.56, "hydrogen_bonds_accepted": 0, "angle_from_the_leaving_atom": 113}, {"atoms": "Si2–F4", "group": "F", "length_ang": 1.597, "bond_order": 0.65, "charge": -0.57, "hydrogen_bonds_accepted": 0, "angle_from_the_leaving_atom": 117}]}, {"point": "saddle 1", "what": "Between the two ends of its descents, Si2–F7 forms.", "unstable_mode_per_cm": "36i", "that_mode_mostly_changes": ["Si2–F7"], "free_energy_at_25_C_kJ_per_mol": {"ωB97M-V": 39.8, "PBE0-D3(BJ)": 37.3, "r²SCAN-D4": 33.6, "LC-ωPBE-D3(BJ)": 42.1, "ωB97M-V in C-PCM": 36.0}, "energy_without_thermal_terms_by_ωB97M-V_kJ_per_mol": -36.0, "centre": "Si2", "centre's_charge": 2.07, "centre's_neighbours": [{"atoms": "Si2–N5", "group": "NH(Si), which leaves", "length_ang": 1.661, "bond_order": 0.86, "charge": -1.22, "hydrogen_bonds_accepted": 0}, {"atoms": "Si2–F1", "group": "F", "length_ang": 1.595, "bond_order": 0.65, "charge": -0.57, "hydrogen_bonds_accepted": 0, "angle_from_the_leaving_atom": 115}, {"atoms": "Si2–F3", "group": "F", "length_ang": 1.596, "bond_order": 0.65, "charge": -0.57, "hydrogen_bonds_accepted": 0, "angle_from_the_leaving_atom": 115}, {"atoms": "Si2–F4", "group": "F", "length_ang": 1.595, "bond_order": 0.65, "charge": -0.57, "hydrogen_bonds_accepted": 0, "angle_from_the_leaving_atom": 111}, {"atoms": "Si2–F7", "group": "F", "length_ang": 3.209, "bond_order": 0, "charge": -0.68, "hydrogen_bonds_accepted": 4, "angle_from_the_leaving_atom": 62}]}, {"point": "intermediate 1", "what": "an adduct", "molecules": "Si₂H₄NF₄⁻ + 6 H₂O", "free_energy_at_25_C_kJ_per_mol": {"ωB97M-V": -16.9, "PBE0-D3(BJ)": -17.0, "r²SCAN-D4": -21.3, "LC-ωPBE-D3(BJ)": -9.7, "ωB97M-V in C-PCM": -27.1}, "energy_without_thermal_terms_by_ωB97M-V_kJ_per_mol": -106.2, "centre": "Si2", "centre's_charge": 2.0, "centre's_neighbours": [{"atoms": "Si2–N5", "group": "NH(Si), which leaves", "length_ang": 1.726, "bond_order": 0.75, "charge": -1.19, "hydrogen_bonds_accepted": 1}, {"atoms": "Si2–F1", "group": "F", "length_ang": 1.713, "bond_order": 0.49, "charge": -0.62, "hydrogen_bonds_accepted": 1, "angle_from_the_leaving_atom": 92}, {"atoms": "Si2–F3", "group": "F", "length_ang": 1.701, "bond_order": 0.5, "charge": -0.64, "hydrogen_bonds_accepted": 0, "angle_from_the_leaving_atom": 91}, {"atoms": "Si2–F4", "group": "F", "length_ang": 1.639, "bond_order": 0.59, "charge": -0.6, "hydrogen_bonds_accepted": 0, "angle_from_the_leaving_atom": 124}, {"atoms": "Si2–F7", "group": "F", "length_ang": 1.648, "bond_order": 0.58, "charge": -0.59, "hydrogen_bonds_accepted": 1, "angle_from_the_leaving_atom": 123}]}, {"point": "saddle 2", "what": "Between the two ends of its descents, Si2–O10 forms.", "unstable_mode_per_cm": "73i", "that_mode_mostly_changes": ["Si2–O10"], "free_energy_at_25_C_kJ_per_mol": {"ωB97M-V": 8.4, "PBE0-D3(BJ)": 17.6, "r²SCAN-D4": 6.7, "LC-ωPBE-D3(BJ)": 19.0, "ωB97M-V in C-PCM": -1.0}, "energy_without_thermal_terms_by_ωB97M-V_kJ_per_mol": -76.4, "centre": "Si2", "centre's_charge": 1.96, "centre's_neighbours": [{"atoms": "Si2–N5", "group": "NH(Si), which leaves", "length_ang": 1.745, "bond_order": 0.72, "charge": -1.19, "hydrogen_bonds_accepted": 0}, {"atoms": "Si2–F1", "group": "F", "length_ang": 1.689, "bond_order": 0.51, "charge": -0.62, "hydrogen_bonds_accepted": 0, "angle_from_the_leaving_atom": 90}, {"atoms": "Si2–F3", "group": "F", "length_ang": 1.684, "bond_order": 0.53, "charge": -0.64, "hydrogen_bonds_accepted": 0, "angle_from_the_leaving_atom": 92}, {"atoms": "Si2–F4", "group": "F", "length_ang": 1.71, "bond_order": 0.51, "charge": -0.58, "hydrogen_bonds_accepted": 2, "angle_from_the_leaving_atom": 158}, {"atoms": "Si2–F7", "group": "F", "length_ang": 1.654, "bond_order": 0.56, "charge": -0.62, "hydrogen_bonds_accepted": 0, "angle_from_the_leaving_atom": 106}, {"atoms": "Si2–O10", "group": "OH₂", "length_ang": 2.518, "bond_order": 0.13, "charge": -0.72, "hydrogen_bonds_accepted": 1, "angle_from_the_leaving_atom": 82}]}, {"point": "intermediate 2", "what": "an adduct", "molecules": "Si₂H₆NOF₄⁻ + 5 H₂O", "free_energy_at_25_C_kJ_per_mol": {"ωB97M-V": 6.8, "PBE0-D3(BJ)": 10.1, "r²SCAN-D4": 0.2, "LC-ωPBE-D3(BJ)": 11.3, "ωB97M-V in C-PCM": -2.6}, "energy_without_thermal_terms_by_ωB97M-V_kJ_per_mol": -85.9, "centre": "Si2", "centre's_charge": 1.94, "centre's_neighbours": [{"atoms": "Si2–N5", "group": "NH(Si), which leaves", "length_ang": 1.832, "bond_order": 0.59, "charge": -1.16, "hydrogen_bonds_accepted": 1}, {"atoms": "Si2–F1", "group": "F", "length_ang": 1.707, "bond_order": 0.52, "charge": -0.65, "hydrogen_bonds_accepted": 0, "angle_from_the_leaving_atom": 178}, {"atoms": "Si2–F3", "group": "F", "length_ang": 1.703, "bond_order": 0.49, "charge": -0.64, "hydrogen_bonds_accepted": 0, "angle_from_the_leaving_atom": 91}, {"atoms": "Si2–F4", "group": "F", "length_ang": 1.702, "bond_order": 0.51, "charge": -0.65, "hydrogen_bonds_accepted": 0, "angle_from_the_leaving_atom": 93}, {"atoms": "Si2–F7", "group": "F", "length_ang": 1.72, "bond_order": 0.48, "charge": -0.62, "hydrogen_bonds_accepted": 1, "angle_from_the_leaving_atom": 90}, {"atoms": "Si2–O13", "group": "OH₂", "length_ang": 1.904, "bond_order": 0.39, "charge": -0.72, "hydrogen_bonds_accepted": 0, "angle_from_the_leaving_atom": 92}]}, {"point": "saddle 3", "what": "Between the two ends of its descents, H27 moves from O12 to N5.", "unstable_mode_per_cm": "1034i", "that_mode_mostly_changes": ["O12–H27", "N5–H27"], "free_energy_at_25_C_kJ_per_mol": {"ωB97M-V": 18.6, "PBE0-D3(BJ)": 14.1, "r²SCAN-D4": -0.4, "LC-ωPBE-D3(BJ)": 17.6, "ωB97M-V in C-PCM": 7.0}, "energy_without_thermal_terms_by_ωB97M-V_kJ_per_mol": -67.3, "centre": "Si2", "centre's_charge": 1.95, "centre's_neighbours": [{"atoms": "Si2–N5", "group": "NH₂(Si), which leaves", "length_ang": 1.888, "bond_order": 0.52, "charge": -1.05, "hydrogen_bonds_accepted": 0}, {"atoms": "Si2–F1", "group": "F", "length_ang": 1.695, "bond_order": 0.53, "charge": -0.65, "hydrogen_bonds_accepted": 0, "angle_from_the_leaving_atom": 179}, {"atoms": "Si2–F3", "group": "F", "length_ang": 1.72, "bond_order": 0.47, "charge": -0.61, "hydrogen_bonds_accepted": 1, "angle_from_the_leaving_atom": 90}, {"atoms": "Si2–F4", "group": "F", "length_ang": 1.694, "bond_order": 0.52, "charge": -0.65, "hydrogen_bonds_accepted": 0, "angle_from_the_leaving_atom": 90}, {"atoms": "Si2–F7", "group": "F", "length_ang": 1.689, "bond_order": 0.51, "charge": -0.65, "hydrogen_bonds_accepted": 0, "angle_from_the_leaving_atom": 90}, {"atoms": "Si2–O13", "group": "OH₂", "length_ang": 1.862, "bond_order": 0.42, "charge": -0.72, "hydrogen_bonds_accepted": 0, "angle_from_the_leaving_atom": 92}], "other_changing_bonds": [{"atoms": "N5–H27", "length_ang": 1.274, "bond_order": 0.45}, {"atoms": "O12–H27", "length_ang": 1.251, "bond_order": 0.4}]}, {"point": "intermediate 3", "what": "an adduct", "molecules": "Si₂H₇NOF₄ + OH⁻ + 4 H₂O", "free_energy_at_25_C_kJ_per_mol": {"ωB97M-V": 11.1, "PBE0-D3(BJ)": 8.2, "r²SCAN-D4": -6.0, "LC-ωPBE-D3(BJ)": 11.6, "ωB97M-V in C-PCM": 1.1}, "energy_without_thermal_terms_by_ωB97M-V_kJ_per_mol": -85.8, "centre": "Si2", "centre's_charge": 1.97, "centre's_neighbours": [{"atoms": "Si2–N5", "group": "NH₂(Si), which leaves", "length_ang": 1.96, "bond_order": 0.44, "charge": -0.95, "hydrogen_bonds_accepted": 0}, {"atoms": "Si2–F1", "group": "F", "length_ang": 1.678, "bond_order": 0.54, "charge": -0.64, "hydrogen_bonds_accepted": 0, "angle_from_the_leaving_atom": 179}, {"atoms": "Si2–F3", "group": "F", "length_ang": 1.69, "bond_order": 0.5, "charge": -0.63, "hydrogen_bonds_accepted": 0, "angle_from_the_leaving_atom": 89}, {"atoms": "Si2–F4", "group": "F", "length_ang": 1.685, "bond_order": 0.52, "charge": -0.64, "hydrogen_bonds_accepted": 0, "angle_from_the_leaving_atom": 87}, {"atoms": "Si2–F7", "group": "F", "length_ang": 1.701, "bond_order": 0.5, "charge": -0.62, "hydrogen_bonds_accepted": 1, "angle_from_the_leaving_atom": 88}, {"atoms": "Si2–O13", "group": "OH₂", "length_ang": 1.819, "bond_order": 0.46, "charge": -0.73, "hydrogen_bonds_accepted": 0, "angle_from_the_leaving_atom": 90}]}, {"point": "saddle 4", "what": "Between the two ends of its descents, H19 moves from O8 to O9 and H29 moves from O13 to O8.", "unstable_mode_per_cm": "758i", "that_mode_mostly_changes": ["O9–H19", "O8–H19"], "free_energy_at_25_C_kJ_per_mol": {"ωB97M-V": 4.2, "PBE0-D3(BJ)": -0.9, "r²SCAN-D4": -17.0, "LC-ωPBE-D3(BJ)": 2.9, "ωB97M-V in C-PCM": -6.0}, "energy_without_thermal_terms_by_ωB97M-V_kJ_per_mol": -81.7, "note": "By ωB97M-V, with the thermal terms, it lies under a neighbouring minimum, and so is no barrier from that side.", "centre": "Si2", "centre's_charge": 1.97, "centre's_neighbours": [{"atoms": "Si2–N5", "group": "NH₂(Si), which leaves", "length_ang": 1.968, "bond_order": 0.43, "charge": -0.94, "hydrogen_bonds_accepted": 0}, {"atoms": "Si2–F1", "group": "F", "length_ang": 1.681, "bond_order": 0.54, "charge": -0.64, "hydrogen_bonds_accepted": 0, "angle_from_the_leaving_atom": 178}, {"atoms": "Si2–F3", "group": "F", "length_ang": 1.692, "bond_order": 0.5, "charge": -0.63, "hydrogen_bonds_accepted": 0, "angle_from_the_leaving_atom": 89}, {"atoms": "Si2–F4", "group": "F", "length_ang": 1.69, "bond_order": 0.52, "charge": -0.64, "hydrogen_bonds_accepted": 0, "angle_from_the_leaving_atom": 87}, {"atoms": "Si2–F7", "group": "F", "length_ang": 1.706, "bond_order": 0.49, "charge": -0.62, "hydrogen_bonds_accepted": 1, "angle_from_the_leaving_atom": 87}, {"atoms": "Si2–O13", "group": "OH₂", "length_ang": 1.797, "bond_order": 0.48, "charge": -0.76, "hydrogen_bonds_accepted": 0, "angle_from_the_leaving_atom": 90}], "other_changing_bonds": [{"atoms": "O8–H19", "length_ang": 1.154, "bond_order": 0.49}, {"atoms": "O8–H29", "length_ang": 1.369, "bond_order": 0.3}, {"atoms": "O9–H19", "length_ang": 1.28, "bond_order": 0.38}, {"atoms": "O13–H29", "length_ang": 1.092, "bond_order": 0.54}]}, {"point": "intermediate 4", "what": "an adduct", "molecules": "Si₂H₆NOF₄⁻ + 5 H₂O", "free_energy_at_25_C_kJ_per_mol": {"ωB97M-V": -48.3, "PBE0-D3(BJ)": -41.1, "r²SCAN-D4": -50.1, "LC-ωPBE-D3(BJ)": -44.5, "ωB97M-V in C-PCM": -52.0}, "energy_without_thermal_terms_by_ωB97M-V_kJ_per_mol": -142.2, "centre": "Si2", "centre's_charge": 1.96, "centre's_neighbours": [{"atoms": "Si2–N5", "group": "NH₂(Si), which leaves", "length_ang": 1.992, "bond_order": 0.4, "charge": -0.93, "hydrogen_bonds_accepted": 0}, {"atoms": "Si2–F1", "group": "F", "length_ang": 1.691, "bond_order": 0.53, "charge": -0.64, "hydrogen_bonds_accepted": 0, "angle_from_the_leaving_atom": 177}, {"atoms": "Si2–F3", "group": "F", "length_ang": 1.704, "bond_order": 0.51, "charge": -0.65, "hydrogen_bonds_accepted": 0, "angle_from_the_leaving_atom": 86}, {"atoms": "Si2–F4", "group": "F", "length_ang": 1.713, "bond_order": 0.48, "charge": -0.62, "hydrogen_bonds_accepted": 1, "angle_from_the_leaving_atom": 88}, {"atoms": "Si2–F7", "group": "F", "length_ang": 1.711, "bond_order": 0.49, "charge": -0.64, "hydrogen_bonds_accepted": 0, "angle_from_the_leaving_atom": 88}, {"atoms": "Si2–O9", "group": "OH", "length_ang": 1.746, "bond_order": 0.57, "charge": -0.91, "hydrogen_bonds_accepted": 1, "angle_from_the_leaving_atom": 89}]}, {"point": "saddle 5", "what": "Between the two ends of its descents, Si2–N5 breaks.", "unstable_mode_per_cm": "54i", "that_mode_mostly_changes": ["Si2–N5"], "free_energy_at_25_C_kJ_per_mol": {"ωB97M-V": -27.5, "PBE0-D3(BJ)": -19.8, "r²SCAN-D4": -31.6, "LC-ωPBE-D3(BJ)": -18.1, "ωB97M-V in C-PCM": -36.3}, "energy_without_thermal_terms_by_ωB97M-V_kJ_per_mol": -108.2, "centre": "Si2", "centre's_charge": 2.03, "centre's_neighbours": [{"atoms": "Si2–N5", "group": "NH₂(Si), which leaves", "length_ang": 3.21, "bond_order": 0.04, "charge": -1.02, "hydrogen_bonds_accepted": 0}, {"atoms": "Si2–F1", "group": "F", "length_ang": 1.638, "bond_order": 0.58, "charge": -0.61, "hydrogen_bonds_accepted": 0, "angle_from_the_leaving_atom": 175}, {"atoms": "Si2–F3", "group": "F", "length_ang": 1.711, "bond_order": 0.5, "charge": -0.62, "hydrogen_bonds_accepted": 1, "angle_from_the_leaving_atom": 85}, {"atoms": "Si2–F4", "group": "F", "length_ang": 1.649, "bond_order": 0.58, "charge": -0.6, "hydrogen_bonds_accepted": 0, "angle_from_the_leaving_atom": 69}, {"atoms": "Si2–F7", "group": "F", "length_ang": 1.685, "bond_order": 0.53, "charge": -0.65, "hydrogen_bonds_accepted": 0, "angle_from_the_leaving_atom": 88}, {"atoms": "Si2–O13", "group": "OH", "length_ang": 1.667, "bond_order": 0.7, "charge": -0.9, "hydrogen_bonds_accepted": 1, "angle_from_the_leaving_atom": 73}]}, {"point": "the products' complex", "molecules": "SiHOF₄⁻ + SiH₅N + 5 H₂O", "free_energy_at_25_C_kJ_per_mol": {"ωB97M-V": -37.3, "PBE0-D3(BJ)": -36.3, "r²SCAN-D4": -43.3, "LC-ωPBE-D3(BJ)": -31.0, "ωB97M-V in C-PCM": -51.1}, "energy_without_thermal_terms_by_ωB97M-V_kJ_per_mol": -118.9, "centre": "Si2", "centre's_charge": 2.03, "centre's_neighbours": [{"atoms": "Si2–N5", "group": "NH₂(Si), which leaves", "length_ang": 3.83, "bond_order": 0, "charge": -1.01, "hydrogen_bonds_accepted": 1}, {"atoms": "Si2–F1", "group": "F", "length_ang": 1.721, "bond_order": 0.49, "charge": -0.62, "hydrogen_bonds_accepted": 1}, {"atoms": "Si2–F3", "group": "F", "length_ang": 1.646, "bond_order": 0.57, "charge": -0.6, "hydrogen_bonds_accepted": 0}, {"atoms": "Si2–F4", "group": "F", "length_ang": 1.688, "bond_order": 0.52, "charge": -0.65, "hydrogen_bonds_accepted": 0}, {"atoms": "Si2–F7", "group": "F", "length_ang": 1.64, "bond_order": 0.59, "charge": -0.6, "hydrogen_bonds_accepted": 0}, {"atoms": "Si2–O13", "group": "OH", "length_ang": 1.642, "bond_order": 0.75, "charge": -0.93, "hydrogen_bonds_accepted": 0}], "imaginary_modes_counted_as_real_per_cm": ["20i"]}], "barrier": {"at_25_C_kJ_per_mol": {"ωB97M-V": 39.8, "PBE0-D3(BJ)": 37.3, "r²SCAN-D4": 33.6, "LC-ωPBE-D3(BJ)": 42.1, "ωB97M-V in C-PCM": 36.0}, "range_over_the_methods_kJ_per_mol": 8.5, "that_range_as_percent_of_ωB97M-V's_barrier": 21, "by_ωB97M-V_it_runs": "from the separate reactants to saddle 1", "its_parts_by_ωB97M-V_kJ_per_mol": {"energy_in_a_vacuum": -93.3, "the_continuum": 57.2, "zero_point_energy": 11.8, "thermal_enthalpy": -4.9, "minus_T_times_entropy": 69.0}, "the_same_rise_by_the_structures'_B3LYP-D4_kJ_per_mol": 34.6}, "rates": [{"celsius": 25, "barrier_by_ωB97M-V_kJ_per_mol": 39.8, "log10_of_the_rate_per_second_with_1_mol_per_L_of_etchant": {"ωB97M-V": 5.8, "PBE0-D3(BJ)": 6.3, "r²SCAN-D4": 6.9, "LC-ωPBE-D3(BJ)": 5.4, "ωB97M-V in C-PCM": 6.5}, "log10_of_the_dilute_rate_constant_from_the_separate_reactants_by_ωB97M-V_L_per_mol_s": 5.8}, {"celsius": 80, "barrier_by_ωB97M-V_kJ_per_mol": 52.3, "log10_of_the_rate_per_second_with_1_mol_per_L_of_etchant": {"ωB97M-V": 5.1, "PBE0-D3(BJ)": 5.5, "r²SCAN-D4": 6.1, "LC-ωPBE-D3(BJ)": 4.8, "ωB97M-V in C-PCM": 5.7}}], "another_path": {"mechanism": "associative: the centre takes a new group, and the bond breaks afterwards", "points": ["the reactants' complex", {"point": "saddle 6", "what": "Between the two ends of its descents, Si2–O11 forms.", "unstable_mode_per_cm": "46i", "that_mode_mostly_changes": ["Si2–O11"], "free_energy_at_25_C_kJ_per_mol": {"ωB97M-V": 40.5, "PBE0-D3(BJ)": 37.7, "r²SCAN-D4": 34.5, "LC-ωPBE-D3(BJ)": 44.8, "ωB97M-V in C-PCM": 34.0}, "energy_without_thermal_terms_by_ωB97M-V_kJ_per_mol": -38.0, "centre": "Si2", "centre's_charge": 2.05, "centre's_neighbours": [{"atoms": "Si2–N5", "group": "NH(Si), which leaves", "length_ang": 1.664, "bond_order": 0.86, "charge": -1.23, "hydrogen_bonds_accepted": 0}, {"atoms": "Si2–F1", "group": "F", "length_ang": 1.593, "bond_order": 0.65, "charge": -0.57, "hydrogen_bonds_accepted": 0, "angle_from_the_leaving_atom": 115}, {"atoms": "Si2–F3", "group": "F", "length_ang": 1.598, "bond_order": 0.64, "charge": -0.57, "hydrogen_bonds_accepted": 0, "angle_from_the_leaving_atom": 119}, {"atoms": "Si2–F4", "group": "F", "length_ang": 1.611, "bond_order": 0.62, "charge": -0.59, "hydrogen_bonds_accepted": 0, "angle_from_the_leaving_atom": 109}, {"atoms": "Si2–O11", "group": "OH₂", "length_ang": 2.85, "bond_order": 0.08, "charge": -0.83, "hydrogen_bonds_accepted": 0, "angle_from_the_leaving_atom": 83}]}, {"point": "intermediate 5", "what": "an adduct", "molecules": "Si₂H₆NOF₃ + F⁻ + 5 H₂O", "free_energy_at_25_C_kJ_per_mol": {"ωB97M-V": 16.9, "PBE0-D3(BJ)": 8.1, "r²SCAN-D4": 0.4, "LC-ωPBE-D3(BJ)": 12.5, "ωB97M-V in C-PCM": 11.5}, "energy_without_thermal_terms_by_ωB97M-V_kJ_per_mol": -68.8, "centre": "Si2", "centre's_charge": 1.97, "centre's_neighbours": [{"atoms": "Si2–N5", "group": "NH(Si), which leaves", "length_ang": 1.725, "bond_order": 0.76, "charge": -1.19, "hydrogen_bonds_accepted": 1}, {"atoms": "Si2–F1", "group": "F", "length_ang": 1.637, "bond_order": 0.6, "charge": -0.6, "hydrogen_bonds_accepted": 0, "angle_from_the_leaving_atom": 122}, {"atoms": "Si2–F3", "group": "F", "length_ang": 1.697, "bond_order": 0.5, "charge": -0.64, "hydrogen_bonds_accepted": 0, "angle_from_the_leaving_atom": 91}, {"atoms": "Si2–F4", "group": "F", "length_ang": 1.703, "bond_order": 0.5, "charge": -0.62, "hydrogen_bonds_accepted": 1, "angle_from_the_leaving_atom": 93}, {"atoms": "Si2–O11", "group": "OH₂", "length_ang": 1.718, "bond_order": 0.58, "charge": -0.75, "hydrogen_bonds_accepted": 0, "angle_from_the_leaving_atom": 123}]}, {"point": "saddle 7", "what": "Between the two ends of its descents, H14 moves from O13 to F7 and H24 moves from O11 to O13.", "unstable_mode_per_cm": "343i", "that_mode_mostly_changes": ["O13–H24", "O11–H24"], "free_energy_at_25_C_kJ_per_mol": {"ωB97M-V": 16.0, "PBE0-D3(BJ)": 6.1, "r²SCAN-D4": -1.1, "LC-ωPBE-D3(BJ)": 11.3, "ωB97M-V in C-PCM": 6.8}, "energy_without_thermal_terms_by_ωB97M-V_kJ_per_mol": -64.7, "note": "By ωB97M-V, with the thermal terms, it lies under a neighbouring minimum, and so is no barrier from that side.", "centre": "Si2", "centre's_charge": 1.97, "centre's_neighbours": [{"atoms": "Si2–N5", "group": "NH(Si), which leaves", "length_ang": 1.729, "bond_order": 0.75, "charge": -1.19, "hydrogen_bonds_accepted": 1}, {"atoms": "Si2–F1", "group": "F", "length_ang": 1.642, "bond_order": 0.6, "charge": -0.6, "hydrogen_bonds_accepted": 0, "angle_from_the_leaving_atom": 122}, {"atoms": "Si2–F3", "group": "F", "length_ang": 1.706, "bond_order": 0.49, "charge": -0.64, "hydrogen_bonds_accepted": 0, "angle_from_the_leaving_atom": 91}, {"atoms": "Si2–F4", "group": "F", "length_ang": 1.693, "bond_order": 0.51, "charge": -0.65, "hydrogen_bonds_accepted": 0, "angle_from_the_leaving_atom": 93}, {"atoms": "Si2–O11", "group": "OH₂", "length_ang": 1.71, "bond_order": 0.6, "charge": -0.77, "hydrogen_bonds_accepted": 0, "angle_from_the_leaving_atom": 123}], "other_changing_bonds": [{"atoms": "F7–H14", "length_ang": 1.422, "bond_order": 0.21}, {"atoms": "O11–H24", "length_ang": 1.143, "bond_order": 0.47}, {"atoms": "O13–H14", "length_ang": 1.037, "bond_order": 0.63}, {"atoms": "O13–H24", "length_ang": 1.278, "bond_order": 0.36}]}, {"point": "intermediate 6", "what": "an adduct", "molecules": "Si₂H₅NOF₃⁻ + HF + 5 H₂O", "free_energy_at_25_C_kJ_per_mol": {"ωB97M-V": 1.2, "PBE0-D3(BJ)": -5.7, "r²SCAN-D4": -10.0, "LC-ωPBE-D3(BJ)": 0.0, "ωB97M-V in C-PCM": -14.1}, "energy_without_thermal_terms_by_ωB97M-V_kJ_per_mol": -83.6, "centre": "Si2", "centre's_charge": 1.95, "centre's_neighbours": [{"atoms": "Si2–N5", "group": "NH(Si), which leaves", "length_ang": 1.743, "bond_order": 0.72, "charge": -1.19, "hydrogen_bonds_accepted": 1}, {"atoms": "Si2–F1", "group": "F", "length_ang": 1.65, "bond_order": 0.58, "charge": -0.61, "hydrogen_bonds_accepted": 0, "angle_from_the_leaving_atom": 120}, {"atoms": "Si2–F3", "group": "F", "length_ang": 1.728, "bond_order": 0.47, "charge": -0.65, "hydrogen_bonds_accepted": 0, "angle_from_the_leaving_atom": 89}, {"atoms": "Si2–F4", "group": "F", "length_ang": 1.706, "bond_order": 0.5, "charge": -0.66, "hydrogen_bonds_accepted": 0, "angle_from_the_leaving_atom": 92}, {"atoms": "Si2–O11", "group": "OH", "length_ang": 1.671, "bond_order": 0.69, "charge": -0.89, "hydrogen_bonds_accepted": 1, "angle_from_the_leaving_atom": 124}]}, {"point": "saddle 8", "what": "Between the two ends of its descents, H29 moves from O11 to N5.", "unstable_mode_per_cm": "987i", "that_mode_mostly_changes": ["N5–H29", "O11–H29"], "free_energy_at_25_C_kJ_per_mol": {"ωB97M-V": 20.9, "PBE0-D3(BJ)": 9.8, "r²SCAN-D4": 2.3, "LC-ωPBE-D3(BJ)": 15.5, "ωB97M-V in C-PCM": 10.8}, "energy_without_thermal_terms_by_ωB97M-V_kJ_per_mol": -57.9, "centre": "Si2", "centre's_charge": 1.97, "centre's_neighbours": [{"atoms": "Si2–N5", "group": "NH(Si), which leaves", "length_ang": 1.793, "bond_order": 0.62, "charge": -1.1, "hydrogen_bonds_accepted": 1}, {"atoms": "Si2–F1", "group": "F", "length_ang": 1.701, "bond_order": 0.51, "charge": -0.65, "hydrogen_bonds_accepted": 0, "angle_from_the_leaving_atom": 90}, {"atoms": "Si2–F3", "group": "F", "length_ang": 1.643, "bond_order": 0.6, "charge": -0.6, "hydrogen_bonds_accepted": 0, "angle_from_the_leaving_atom": 120}, {"atoms": "Si2–F4", "group": "F", "length_ang": 1.711, "bond_order": 0.48, "charge": -0.64, "hydrogen_bonds_accepted": 0, "angle_from_the_leaving_atom": 89}, {"atoms": "Si2–O13", "group": "OH", "length_ang": 1.662, "bond_order": 0.72, "charge": -0.9, "hydrogen_bonds_accepted": 1, "angle_from_the_leaving_atom": 120}], "other_changing_bonds": [{"atoms": "N5–H29", "length_ang": 1.321, "bond_order": 0.4}, {"atoms": "O11–H29", "length_ang": 1.206, "bond_order": 0.43}]}, {"point": "intermediate 7", "what": "an adduct", "molecules": "Si₂H₆NOF₃ + F⁻ + 5 H₂O", "free_energy_at_25_C_kJ_per_mol": {"ωB97M-V": 1.3, "PBE0-D3(BJ)": -0.9, "r²SCAN-D4": -8.4, "LC-ωPBE-D3(BJ)": 1.3, "ωB97M-V in C-PCM": -8.3}, "energy_without_thermal_terms_by_ωB97M-V_kJ_per_mol": -88.7, "centre": "Si2", "centre's_charge": 1.99, "centre's_neighbours": [{"atoms": "Si2–N5", "group": "NH₂(Si), which leaves", "length_ang": 1.945, "bond_order": 0.45, "charge": -0.96, "hydrogen_bonds_accepted": 0}, {"atoms": "Si2–F1", "group": "F", "length_ang": 1.632, "bond_order": 0.59, "charge": -0.6, "hydrogen_bonds_accepted": 0, "angle_from_the_leaving_atom": 89}, {"atoms": "Si2–F3", "group": "F", "length_ang": 1.692, "bond_order": 0.53, "charge": -0.61, "hydrogen_bonds_accepted": 1, "angle_from_the_leaving_atom": 177}, {"atoms": "Si2–F4", "group": "F", "length_ang": 1.633, "bond_order": 0.59, "charge": -0.6, "hydrogen_bonds_accepted": 0, "angle_from_the_leaving_atom": 87}, {"atoms": "Si2–O12", "group": "OH", "length_ang": 1.632, "bond_order": 0.77, "charge": -0.93, "hydrogen_bonds_accepted": 0, "angle_from_the_leaving_atom": 87}]}, {"point": "saddle 9", "what": "Between the two ends of its descents, Si2–F7 forms.", "unstable_mode_per_cm": "98i", "that_mode_mostly_changes": ["Si2–F7"], "free_energy_at_25_C_kJ_per_mol": {"ωB97M-V": 21.2, "PBE0-D3(BJ)": 24.8, "r²SCAN-D4": 13.7, "LC-ωPBE-D3(BJ)": 25.0, "ωB97M-V in C-PCM": 13.9}, "energy_without_thermal_terms_by_ωB97M-V_kJ_per_mol": -69.5, "centre": "Si2", "centre's_charge": 1.97, "centre's_neighbours": [{"atoms": "Si2–N5", "group": "NH₂(Si), which leaves", "length_ang": 1.949, "bond_order": 0.45, "charge": -0.95, "hydrogen_bonds_accepted": 0}, {"atoms": "Si2–F1", "group": "F", "length_ang": 1.644, "bond_order": 0.56, "charge": -0.62, "hydrogen_bonds_accepted": 0, "angle_from_the_leaving_atom": 92}, {"atoms": "Si2–F3", "group": "F", "length_ang": 1.652, "bond_order": 0.57, "charge": -0.61, "hydrogen_bonds_accepted": 0, "angle_from_the_leaving_atom": 85}, {"atoms": "Si2–F4", "group": "F", "length_ang": 1.67, "bond_order": 0.56, "charge": -0.62, "hydrogen_bonds_accepted": 0, "angle_from_the_leaving_atom": 172}, {"atoms": "Si2–F7", "group": "F", "length_ang": 2.654, "bond_order": 0.1, "charge": -0.65, "hydrogen_bonds_accepted": 3, "angle_from_the_leaving_atom": 90}, {"atoms": "Si2–O12", "group": "OH", "length_ang": 1.657, "bond_order": 0.72, "charge": -0.93, "hydrogen_bonds_accepted": 0, "angle_from_the_leaving_atom": 86}]}, "intermediate 4", "saddle 5", "the products' complex"], "barrier_at_25_C_kJ_per_mol": {"ωB97M-V": 40.5, "PBE0-D3(BJ)": 37.7, "r²SCAN-D4": 34.5, "LC-ωPBE-D3(BJ)": 44.8, "ωB97M-V in C-PCM": 34.0}}, "net_reaction": {"about": "That bond's reaction with the neutral reagent, between separate molecules in the continuum with no explicit water, each at 1 mol/L but for water, which is pure. Against eight measured equilibria, ωB97M-V's net reactions are 28 kJ/mol (109%) too favourable for the four in which HF replaces a borate's OH, and 6 (47%) off on average for the rest. Against the NBS tables (Wagman et al., J. Phys. Chem. Ref. Data 11, Suppl. 2, 1982), ωB97M-V in SMD hydrates a lone HF 14 kJ/mol (43%) too weakly, and a water 4 kJ/mol (16%) too strongly, which by itself makes the side with HF too high.", "smiles": "F + F[Si](F)(F)N[SiH3] >> F[Si](F)(F)F + N[SiH3]", "free_energy_at_25_C_kJ_per_mol": {"ωB97M-V": -42.2, "PBE0-D3(BJ)": -39.2, "r²SCAN-D4": -49.1, "LC-ωPBE-D3(BJ)": -36.0, "CCSD(T)": -45.0, "ωB97M-V in C-PCM": -45.2}, "energy_without_thermal_terms_by_ωB97M-V_kJ_per_mol": -36.1}, "other_saddles_or_held_points": {"about": "These are the structures' own B3LYP-D4 energies, with no thermal terms, above the reactants' complex. None is on the paths above.", "list": [{"between": ["intermediate 7", "an adduct"], "is_a_saddle": true, "energy_kJ_per_mol": -22.3, "changing_bonds_ang": ["Si–O 2.92"]}, {"between": ["intermediate 4", "intermediate 2"], "is_a_saddle": true, "energy_kJ_per_mol": -7.2, "changing_bonds_ang": ["N–H 1.25", "O–H 1.06", "O–H 1.45", "O–H 1.27"]}, {"between": ["the reactants' complex", "intermediate 6"], "is_a_saddle": false, "energy_kJ_per_mol": 15.3, "changing_bonds_ang": ["Si–O 3.37"]}]}, "starts_in_the_search": 8194, "series": ["Si–NHSiH₃, with NH₂ or F on the centre, in which what changes is the number of F groups on the centre", "Si–NHSiH₃, with OH or F on the centre, in which what changes is the number of F groups on the centre", "SiF–NHSiH₃, with F or NHSiH₃ on the centre, in which what changes is the number of NHSiH₃ groups on the centre", "SiF₃ bound to N, in which what changes is the group that leaves", "SiF₃ bound to SiH₃ through a bridge, in which what changes is the bridge", "SiF₃–NHSiH₃ with each etchant"], "structures_ang": {"the separate cluster": ["F -2.493 -0.786 0.443", "Si -0.960 -1.150 0.191", "F -0.866 -1.523 -1.352", "F -0.737 -2.488 1.025", "N 0.131 0.044 0.590", "Si 0.981 1.204 -0.412", "H 0.312 0.137 1.595", "H 0.671 2.580 0.040", "H 0.517 0.998 -1.800", "H 2.444 0.985 -0.320"], "the reactants' complex": ["F 0.401 -2.450 3.195", "Si -0.525 -1.716 2.122", "F -1.323 -2.863 1.353", "F -1.623 -0.982 3.019", "N 0.367 -0.760 1.099", "Si 1.845 0.118 1.395", "F -0.745 -0.450 -1.462", "O -1.893 2.107 1.335", "O 1.671 -0.154 -2.492", "O 2.025 2.480 -1.796", "O -2.952 -0.258 0.121", "O -0.692 2.211 -1.110", "O -0.942 -3.087 -1.739", "H -0.873 -2.106 -1.650", "H 2.248 -0.156 2.793", "H 2.910 -0.328 0.466", "H 1.636 1.573 1.212", "H -1.362 2.222 0.506", "H -1.256 1.807 1.999", "H 2.253 -0.784 -2.041", "H -2.223 -0.367 -0.527", "H -0.042 -0.629 0.152", "H 2.618 2.543 -1.032", "H -2.687 0.541 0.624", "H 0.769 -0.317 -2.114", "H -0.737 1.242 -1.291", "H 0.252 2.436 -1.266", "H 2.010 1.519 -2.032", "H -1.130 -3.392 -0.840"], "saddle 1": ["F -1.788 0.848 -1.694", "Si -0.565 0.013 -2.285", "F -1.190 -1.422 -2.593", "F -0.259 0.660 -3.710", "N 0.800 0.001 -1.338", "Si 2.437 0.534 -1.601", "F -0.720 -1.429 0.577", "O 0.528 0.183 2.258", "O -2.839 2.128 1.220", "O 1.192 -3.151 0.169", "O 2.830 -1.237 1.504", "O -3.125 -0.559 0.870", "O -0.151 2.623 1.057", "H 0.600 -0.463 -0.440", "H 2.864 1.432 -0.504", "H 2.458 1.269 -2.887", "H 3.373 -0.612 -1.677", "H 0.004 -0.433 1.685", "H 0.369 1.067 1.856", "H -3.364 2.548 0.523", "H -2.973 1.152 1.092", "H 1.362 -3.133 -0.785", "H 0.408 -2.551 0.298", "H 2.362 -1.942 1.008", "H 2.101 -0.644 1.796", "H -3.492 -0.994 1.654", "H -2.204 -0.935 0.765", "H -1.131 2.477 1.053", "H 0.112 2.570 0.126"], "intermediate 1": ["F -2.148 -0.319 -0.787", "Si -1.227 -0.267 -2.231", "F -0.361 -0.283 -3.695", "F -2.591 0.127 -3.052", "N -0.136 0.896 -1.573", "Si 0.948 1.907 -2.489", "F -0.991 -1.891 -2.090", "O -0.067 2.187 1.480", "O 1.742 0.244 2.328", "O -0.250 -1.723 2.664", "O 2.007 -0.758 -0.238", "O -1.984 0.293 1.875", "O 0.372 -2.899 0.287", "H -0.375 1.268 -0.652", "H 1.474 2.927 -1.547", "H 0.281 2.612 -3.613", "H 2.094 1.142 -3.038", "H -0.229 2.979 2.014", "H -0.829 1.580 1.669", "H 1.098 -0.445 2.598", "H 1.178 1.017 2.094", "H -0.091 -2.247 1.835", "H -0.416 -2.370 3.366", "H 1.321 -0.243 -0.712", "H 2.002 -0.373 0.673", "H -1.433 -0.444 2.229", "H -2.110 0.062 0.933", "H 1.034 -2.195 0.066", "H -0.312 -2.781 -0.395"], "saddle 2": ["F -1.419 1.604 0.179", "Si -0.826 1.083 -1.314", "F -0.022 0.343 -2.595", "F -1.341 -0.482 -0.857", "N 0.207 2.488 -1.396", "Si 0.308 3.772 -0.259", "F -2.188 1.464 -2.172", "O 1.526 -2.477 -0.292", "O -0.508 -2.762 -2.192", "O 1.086 0.177 0.050", "O -1.574 -1.265 1.835", "O 0.422 0.483 2.684", "O 0.063 -3.461 1.845", "H 0.857 2.524 -2.178", "H 1.302 4.752 -0.778", "H -0.976 4.498 -0.065", "H 0.768 3.351 1.093", "H 1.087 -2.870 0.500", "H 0.903 -2.670 -1.027", "H -0.848 -1.896 -1.888", "H -0.248 -2.618 -3.114", "H 1.288 -0.788 -0.091", "H 1.861 0.662 -0.269", "H -0.962 -0.615 2.252", "H -1.581 -0.998 0.895", "H 0.126 1.395 2.824", "H 0.729 0.459 1.743", "H 0.522 -3.459 2.698", "H -0.564 -2.693 1.889"], "intermediate 2": ["F -0.719 -2.755 -1.845", "Si -0.046 -1.983 -0.480", "F 1.477 -1.972 -1.243", "F 0.197 -3.511 0.231", "N 0.636 -1.091 0.967", "Si 2.339 -0.968 1.247", "F -1.629 -1.848 0.178", "O -3.999 -0.551 0.243", "O 1.647 1.215 -2.061", "O 1.460 3.037 -0.049", "O -2.172 1.404 -0.543", "O -0.247 1.478 1.380", "O -0.379 -0.361 -1.418", "H 0.157 -1.408 1.813", "H 2.977 -0.033 0.289", "H 3.099 -2.250 1.199", "H 2.540 -0.411 2.616", "H -3.211 -1.134 0.198", "H -4.578 -0.856 -0.472", "H 2.486 0.747 -1.925", "H 1.632 1.917 -1.358", "H 0.979 3.831 -0.328", "H 0.826 2.537 0.526", "H -2.927 0.842 -0.259", "H -1.642 1.560 0.273", "H -0.308 1.572 2.342", "H 0.072 0.529 1.211", "H -1.089 0.265 -1.087", "H 0.422 0.200 -1.646"], "saddle 3": ["F -1.064 -2.762 -1.937", "Si -0.599 -2.026 -0.483", "F 0.955 -1.715 -1.150", "F -0.106 -3.527 0.128", "N -0.070 -1.185 1.122", "Si 1.642 -0.902 1.443", "F -2.166 -2.179 0.129", "O 0.473 1.578 -1.732", "O 2.679 0.009 -2.393", "O 0.488 2.802 0.710", "O -3.124 0.883 -0.063", "O -1.194 1.007 1.669", "O -1.127 -0.400 -1.222", "H -0.441 -1.772 1.877", "H 1.757 -0.482 2.865", "H 2.139 0.196 0.591", "H 2.479 -2.111 1.259", "H 1.352 1.187 -1.933", "H 0.566 2.063 -0.873", "H 2.161 -0.700 -1.962", "H 3.465 0.114 -1.836", "H 0.039 3.660 0.677", "H -0.170 2.172 1.137", "H -2.474 1.032 0.698", "H -3.253 1.752 -0.471", "H -1.352 1.007 2.624", "H -0.654 -0.082 1.378", "H -1.946 0.041 -0.840", "H -0.454 0.338 -1.411"], "intermediate 3": ["F -0.487 -2.594 -2.503", "Si 0.046 -2.001 -1.026", "F 1.631 -1.823 -1.585", "F 0.353 -3.552 -0.442", "N 0.638 -1.332 0.718", "Si 2.405 -1.212 1.039", "F -1.536 -2.013 -0.402", "O 1.354 1.713 -1.603", "O -0.472 2.862 -0.251", "O -2.717 -0.210 1.407", "O -2.291 1.198 -1.078", "O -0.368 1.203 1.704", "O -0.249 -0.296 -1.587", "H 0.221 -1.963 1.414", "H 2.548 -0.865 2.472", "H 2.962 -0.128 0.211", "H 3.042 -2.516 0.777", "H 2.135 1.610 -1.039", "H 0.686 2.281 -1.057", "H -0.385 1.950 1.003", "H -0.561 3.817 -0.131", "H -1.905 0.293 1.654", "H -2.374 -0.958 0.884", "H -2.664 0.824 -0.254", "H -1.681 1.948 -0.765", "H 0.077 1.559 2.487", "H 0.221 -0.405 0.944", "H -1.119 0.200 -1.384", "H 0.489 0.409 -1.606"], "saddle 4": ["F -0.470 -2.586 -2.518", "Si 0.058 -1.981 -1.041", "F 1.648 -1.807 -1.591", "F 0.374 -3.536 -0.458", "N 0.646 -1.327 0.719", "Si 2.411 -1.200 1.041", "F -1.525 -2.020 -0.408", "O 1.265 1.649 -1.585", "O -0.395 2.846 -0.282", "O -2.718 -0.218 1.382", "O -2.364 1.219 -1.074", "O -0.383 1.211 1.748", "O -0.234 -0.292 -1.584", "H 0.232 -1.968 1.407", "H 2.555 -0.860 2.477", "H 2.965 -0.109 0.220", "H 3.055 -2.499 0.773", "H 2.058 1.518 -1.044", "H 0.536 2.295 -0.966", "H -0.359 1.941 1.050", "H -0.317 3.810 -0.260", "H -1.919 0.288 1.656", "H -2.355 -0.958 0.858", "H -2.694 0.829 -0.238", "H -1.739 1.942 -0.784", "H 0.048 1.565 2.539", "H 0.221 -0.408 0.951", "H -1.113 0.152 -1.400", "H 0.515 0.503 -1.587"], "intermediate 4": ["F -1.526 2.166 -3.009", "Si -0.574 1.422 -1.827", "F -0.606 2.834 -0.875", "F -1.954 0.838 -0.997", "N 0.536 0.634 -0.373", "Si 2.309 0.555 -0.641", "F 0.872 1.959 -2.569", "O 1.128 -1.335 2.728", "O -0.491 -0.103 -2.673", "O 0.174 1.230 2.599", "O -1.009 -2.199 1.281", "O -0.654 -2.484 -1.454", "O -2.273 0.275 1.655", "H 0.179 -0.308 -0.185", "H 2.885 -0.228 0.479", "H 2.579 -0.148 -1.909", "H 2.855 1.923 -0.610", "H 1.942 -1.400 2.205", "H -1.535 -1.373 1.397", "H 0.188 -0.111 -3.360", "H 0.417 -1.718 2.149", "H 0.243 1.699 3.444", "H 0.595 0.345 2.744", "H -0.894 -2.297 0.305", "H 0.352 1.150 0.499", "H -1.411 -2.949 -1.839", "H -0.616 -1.609 -1.932", "H -1.476 0.693 2.053", "H -2.234 0.541 0.713"], "saddle 5": ["F -2.214 -2.233 -2.804", "Si -1.553 -1.712 -1.398", "F 0.002 -1.552 -2.095", "F -0.987 -3.057 -0.630", "N -0.101 -0.930 1.356", "Si 1.007 -2.183 1.748", "F -2.986 -1.877 -0.526", "O 0.233 1.777 -2.031", "O 2.304 -0.079 -1.550", "O 0.082 2.716 0.611", "O -2.290 1.412 0.946", "O 2.453 1.319 0.842", "O -1.682 -0.058 -1.239", "H -0.944 -0.807 1.912", "H 1.841 -2.510 0.566", "H 0.230 -3.372 2.175", "H 1.960 -1.861 2.854", "H 1.048 1.229 -1.994", "H 0.217 2.234 -1.162", "H 1.567 -0.718 -1.557", "H 2.358 0.267 -0.630", "H 0.022 3.646 0.877", "H -0.800 2.311 0.818", "H 2.554 0.948 1.731", "H -3.053 1.968 0.730", "H 1.609 1.829 0.866", "H 0.242 -0.031 1.028", "H -2.164 0.825 0.155", "H -0.952 0.499 -1.601"], "the products' complex": ["F 0.856 -1.354 1.263", "Si -0.721 -1.622 1.898", "F -1.004 -2.631 0.628", "F -2.233 -2.021 2.534", "N -2.487 -0.582 -1.337", "Si -3.540 0.555 -0.540", "F -0.013 -2.254 3.235", "O 3.126 1.550 1.070", "O -0.070 0.760 -1.980", "O 3.985 -0.003 -1.002", "O 1.634 -1.310 -1.379", "O 0.478 1.800 0.554", "O -1.140 -0.039 1.781", "H 1.451 1.754 0.754", "H -2.773 1.720 -0.038", "H -4.499 1.030 -1.568", "H -4.299 -0.027 0.597", "H 3.500 1.006 0.329", "H 3.598 2.395 1.028", "H 0.116 1.220 -1.130", "H -0.941 0.309 -1.821", "H 3.157 -0.527 -1.176", "H 4.650 -0.659 -0.745", "H 1.035 -0.586 -1.694", "H 1.355 -1.440 -0.450", "H 0.209 2.709 0.752", "H -2.058 -1.310 -0.764", "H -0.491 0.578 1.368", "H -2.880 -1.024 -2.169"], "saddle 6": ["F -1.454 -3.181 0.884", "Si -0.490 -2.265 1.761", "F -1.265 -1.801 3.080", "F 0.546 -3.319 2.402", "N 0.367 -1.126 0.902", "Si 1.870 -0.360 1.329", "F -0.278 -0.326 -1.687", "O -1.600 1.888 1.465", "O -2.770 -0.993 -1.800", "O 2.229 2.700 -1.350", "O -2.712 -0.653 0.991", "O -0.532 2.208 -1.003", "O 2.139 0.203 -2.494", "H 2.738 -0.439 -2.084", "H 1.736 1.115 1.277", "H 2.208 -0.780 2.710", "H 2.964 -0.761 0.410", "H -1.144 2.053 0.597", "H -0.883 1.773 2.106", "H -1.796 -0.783 -1.836", "H -2.790 -0.745 0.017", "H -0.009 -0.839 -0.024", "H 2.664 2.628 -0.487", "H -2.343 0.246 1.140", "H -2.836 -1.935 -2.017", "H -0.482 1.258 -1.286", "H 0.402 2.510 -1.055", "H 2.297 1.793 -1.744", "H 1.224 -0.069 -2.204"], "intermediate 5": ["F -0.561 -3.404 0.326", "Si -0.186 -1.814 0.226", "F -0.946 -1.533 1.717", "F 0.459 -2.071 -1.330", "N 1.303 -1.184 0.826", "Si 1.694 -0.895 2.498", "F 0.728 1.681 -2.598", "O -1.060 2.534 1.450", "O -2.915 0.736 0.755", "O 2.312 -0.448 -2.735", "O -1.393 -0.838 -0.510", "O 1.058 1.724 -0.014", "O -1.238 0.142 -2.776", "H -2.039 0.660 -2.949", "H 0.938 0.256 3.048", "H 1.450 -2.071 3.370", "H 3.143 -0.572 2.546", "H -0.774 2.440 2.372", "H -0.273 2.251 0.907", "H -2.273 1.427 1.085", "H -3.314 0.346 1.548", "H 2.107 -1.288 0.206", "H 1.770 0.380 -2.722", "H -1.323 -0.445 -1.506", "H -2.034 -0.250 0.055", "H 0.921 1.737 -1.002", "H 1.163 0.778 0.211", "H 1.749 -1.090 -2.267", "H -0.467 0.810 -2.741"], "saddle 7": ["F -0.482 -3.474 1.576", "Si -0.004 -2.039 0.937", "F -0.858 -1.220 2.165", "F 0.755 -2.854 -0.338", "N 1.465 -1.266 1.420", "Si 1.719 -0.373 2.890", "F 0.861 0.530 -2.910", "O -0.719 2.539 0.035", "O -2.622 0.646 0.300", "O -0.851 2.583 -2.835", "O -1.084 -1.365 -0.205", "O 1.516 1.121 -0.440", "O -0.754 -1.295 -2.600", "H -0.050 -0.552 -2.771", "H 0.981 0.913 2.889", "H 1.340 -1.124 4.114", "H 3.173 -0.076 2.964", "H 0.143 2.042 -0.047", "H -0.567 3.241 0.685", "H -1.975 1.401 0.282", "H -2.996 0.646 1.195", "H 2.311 -1.619 0.972", "H -0.214 1.831 -2.919", "H -0.913 -1.374 -1.335", "H -1.715 -0.610 0.061", "H 1.318 0.846 -1.375", "H 1.500 0.301 0.092", "H -0.903 2.726 -1.870", "H -0.374 -2.125 -2.930"], "intermediate 6": ["F -0.689 -3.281 1.929", "Si -0.143 -1.942 1.132", "F -0.667 -0.978 2.467", "F 0.365 -2.932 -0.160", "N 1.483 -1.373 1.398", "Si 2.049 -0.575 2.833", "F 1.376 -0.603 -2.880", "O -0.456 2.410 -0.538", "O -2.476 1.141 0.805", "O -1.895 1.644 -2.737", "O -1.247 -1.204 0.117", "O 1.712 0.814 -0.563", "O -0.940 -0.867 -2.485", "H -1.341 0.033 -2.636", "H 1.534 0.812 2.939", "H 1.724 -1.289 4.094", "H 3.531 -0.504 2.725", "H 0.369 1.849 -0.524", "H -0.170 3.319 -0.364", "H -1.759 1.692 0.408", "H -2.457 1.344 1.752", "H 2.201 -1.871 0.872", "H -1.567 2.075 -3.542", "H -1.053 -1.039 -1.502", "H -1.720 -0.414 0.477", "H 1.682 0.335 -1.420", "H 1.605 0.105 0.111", "H -1.368 2.038 -1.998", "H 0.315 -0.739 -2.710"], "saddle 8": ["F -1.316 1.216 0.762", "Si -1.601 -0.462 0.733", "F -3.209 -0.169 0.895", "F -1.952 -2.135 0.656", "N -0.879 -0.565 -0.905", "Si -1.383 -1.821 -2.049", "F 2.379 1.226 0.504", "O 1.379 -2.526 1.612", "O -0.632 1.966 -2.419", "O 1.283 3.150 -0.854", "O 1.596 -0.892 -0.515", "O 1.156 1.156 2.808", "O -0.651 -0.732 2.070", "H -0.859 0.361 -1.372", "H -0.912 -1.377 -3.384", "H -0.730 -3.103 -1.711", "H -2.854 -1.980 -2.089", "H 1.046 -3.412 1.404", "H 0.583 -2.005 1.884", "H -1.437 2.500 -2.353", "H 0.030 2.434 -1.850", "H 0.893 3.760 -0.210", "H 1.706 2.429 -0.309", "H 1.950 -0.014 -0.105", "H 1.648 -1.573 0.211", "H 0.801 2.040 2.978", "H 1.646 1.232 1.943", "H -0.097 0.033 2.372", "H 0.416 -0.737 -0.705"], "intermediate 7": ["F 0.893 2.568 -1.828", "Si 0.447 1.268 -0.947", "F 1.370 0.247 -1.930", "F -0.925 0.555 -1.472", "N -0.680 2.441 0.119", "Si 0.150 3.549 1.276", "F 1.045 -2.850 0.632", "O -2.047 -2.491 -1.751", "O 2.929 -1.135 0.676", "O 0.688 -2.515 -1.934", "O -2.138 0.537 1.681", "O 1.215 0.878 0.439", "O -1.408 -1.976 0.960", "H -0.460 -2.272 0.899", "H -0.721 4.733 1.446", "H 0.299 2.830 2.555", "H 1.452 3.949 0.712", "H -1.069 -2.531 -1.913", "H -2.363 -3.395 -1.895", "H 2.227 -1.858 0.670", "H 3.481 -1.309 -0.101", "H -1.296 1.800 0.673", "H 0.951 -1.584 -2.055", "H -1.910 0.639 2.617", "H -1.824 -0.375 1.439", "H -1.312 2.965 -0.498", "H 1.910 0.161 0.438", "H 0.854 -2.686 -0.965", "H -1.759 -2.145 0.058"], "saddle 9": ["F 0.227 2.728 -1.792", "Si 0.265 1.308 -0.966", "F 1.187 0.382 -1.976", "F -1.124 0.673 -1.639", "N 1.955 1.782 -0.118", "Si 1.911 3.063 1.152", "F 0.413 -1.106 0.128", "O -2.666 -3.198 -1.159", "O 2.755 -0.743 1.084", "O -0.101 -2.620 -1.914", "O -2.979 0.770 1.100", "O -0.419 1.583 0.517", "O -1.933 -1.714 1.121", "H -1.025 -1.471 0.794", "H 3.290 3.601 1.238", "H 0.989 4.138 0.745", "H 1.542 2.441 2.435", "H -1.739 -3.079 -1.491", "H -2.759 -4.151 -1.008", "H 2.695 -0.678 2.048", "H 1.832 -0.979 0.777", "H 2.624 2.029 -0.856", "H 0.159 -2.032 -1.148", "H -2.696 -0.186 1.100", "H -3.601 0.849 0.362", "H 2.348 0.916 0.311", "H -1.365 1.333 0.641", "H 0.513 -3.367 -1.883", "H -2.297 -2.272 0.398"]}, "run_times": ["search by a learned potential (OrbMol-v2) plus a model of solvation (29 atoms): 981 s on 32 vCPUs (AMD EPYC).", "convergence of saddles, with the descents to their ends, by B3LYP-D4 in C-PCM water, in PySCF, 12 runs (29 atoms): 217 to 992 s each on 8 vCPUs (AMD EPYC, Intel Xeon).", "relaxation of the lowest candidates by B3LYP-D4 in C-PCM water, in PySCF, 10 runs (29 atoms): 229 to 1,223 s each on 8 vCPUs (AMD EPYC, Intel Xeon).", "vibrations by B3LYP-D4 in C-PCM water, in PySCF, 18 runs (29 atoms): 486 to 969 s each on 32 vCPUs (AMD EPYC, Intel Xeon).", "def2-TZVPD single points in PySCF, in four functionals in SMD water, and in ωB97M-V also in C-PCM and a vacuum, 20 runs (29 atoms): 615 to 1,020 s each on 8 vCPUs (AMD EPYC, Intel Xeon).", "search by a learned potential (OrbMol-v2) plus a model of solvation, 4 runs (2 to 10 atoms): 11 to 213 s each on 4 vCPUs (AMD EPYC, Intel Xeon).", "relaxation of the lowest candidates by B3LYP-D4 in C-PCM water, in PySCF, 5 runs (2 to 19 atoms): 12 to 289 s each on 4 vCPUs (AMD EPYC, Intel Xeon).", "vibrations by B3LYP-D4 in C-PCM water, in PySCF, 4 runs (2 to 10 atoms): 7 to 110 s each on 4 vCPUs (AMD EPYC).", "search by a learned potential (OrbMol-v2) plus a model of solvation (19 atoms): 645 s on 16 vCPUs (AMD EPYC).", "vibrations by B3LYP-D4 in C-PCM water, in PySCF (19 atoms): 385 s on 16 vCPUs (AMD EPYC).", "def2-TZVPD single points in PySCF, in four functionals in SMD water, and in ωB97M-V also in C-PCM and a vacuum, 5 runs (2 to 19 atoms): 11 to 246 s each on 4 vCPUs (AMD EPYC, Intel Xeon)."]}